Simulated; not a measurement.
{"formula": "WO3", "space_group": "P-1", "property": "phonon spectrum", "method": {"name": "harmonic phonons by finite displacements in r²SCAN", "program": "The DFT code for the forces and phonopy 4.13 for the interpolation, with our own scripts for the force constants and sums", "known_error": "In our tests of r²SCAN on insulators without moments, the highest optical frequency at Γ, without any longitudinal shift, was typically 1.3% from the measured one (91 crystals) and the entropy at 298 K 1.2% (62), with nine in ten within about 6 and 4%, but one soft polar mode was 30% too low."}, "notes": ["The force constants are from frozen waves at 8 distinct wavevectors, on a superlattice that is at least 14 Å across.", "The LO–TO splitting is from Born charges and ε∞ found by perturbation theory with r²SCAN.", "The sums over the modes are given whether or not the crystal survives to each temperature, and leave out anharmonicity and thermal expansion.", "An instability between the calculated wavevectors could be missed, as could a weak one to a uniform strain.", "The Debye temperature is that of a Debye spectrum with the same mean frequency, and can lie far from the usual one, which rests on the sound waves.", "Wavevectors q are in the reciprocal axes of the conventional cell.", "The values leave out spin–orbit coupling.", "The remaining notes are on the crystal's structure and ground state.", "The gap in r²SCAN is typically 20 to 30% too narrow, by our tests."], "caution": "Some of these results are doubtful; see the notes after them.", "values": {"has_imaginary_modes": false, "highest_frequency_cm-1": 1075, "optical_frequencies_at_gamma_cm-1": [48, 51, 59, 61, 65, 68, 79, 81, 84, 92, 110, 113, 129, 136, 153, 170, 171, 180, 188, 192, 194, 199, 212, 220, 220, 224, 226, 240, 246, 247, 263, 265, 269, 273, 278, 280, 283, 293, 296, 307, 314, 315, 322, 324, 326, 328, 333, 334, 339, 345, 350, 352, 355, 358, 361, 367, 369, 373, 379, 393, 409, 414, 425, 433, 435, 435, 442, 457, 459, 575, 599, 600, 614, 675, 681, 692, 694, 736, 757, 786, 787, 790, 796, 822, 857, 864, 990, 1006, 1021, 1042, 1043, 1047, 1075], "frequencies_at_zone_boundary_cm-1": {"q = (0, 1/2, 0)": [44, 46, 52, 53, 60, 62, 100, 102, 109, 117, 124, 126, 127, 135, 142, 145, 155, 155, 166, 169, 174, 176, 187, 197, 198, 204, 209, 212, 215, 216, 234, 243, 249, 251, 259, 259, 272, 280, 288, 290, 294, 300, 308, 311, 311, 314, 316, 320, 329, 338, 341, 342, 345, 347, 349, 355, 356, 357, 390, 394, 400, 401, 407, 413, 419, 422, 432, 433, 439, 443, 444, 447, 588, 590, 608, 609, 731, 732, 736, 736, 783, 783, 794, 794, 811, 813, 841, 842, 989, 990, 1018, 1018, 1032, 1034, 1058, 1060], "q = (1/2, 0, 0)": [45, 53, 56, 57, 70, 78, 96, 97, 103, 103, 135, 139, 145, 147, 155, 157, 161, 162, 168, 169, 179, 188, 193, 196, 199, 203, 218, 219, 230, 231, 232, 239, 262, 267, 271, 272, 278, 286, 287, 288, 299, 300, 306, 317, 317, 322, 323, 327, 330, 335, 342, 346, 348, 353, 354, 360, 360, 363, 377, 379, 400, 402, 414, 414, 424, 426, 429, 431, 435, 436, 438, 438, 675, 677, 684, 686, 691, 692, 712, 718, 752, 753, 787, 787, 797, 799, 857, 859, 972, 973, 1024, 1024, 1031, 1032, 1060, 1060], "q = (0, 0, 1/2)": [45, 47, 51, 52, 58, 58, 88, 88, 105, 107, 120, 120, 130, 131, 132, 132, 154, 158, 160, 162, 173, 176, 185, 187, 193, 201, 212, 214, 222, 223, 225, 227, 238, 238, 256, 259, 277, 277, 281, 281, 288, 289, 292, 299, 308, 308, 327, 328, 334, 336, 344, 344, 348, 349, 352, 353, 370, 371, 390, 391, 397, 400, 405, 406, 418, 418, 424, 425, 433, 436, 458, 458, 588, 588, 607, 608, 681, 682, 696, 696, 747, 747, 815, 816, 839, 840, 842, 842, 1008, 1008, 1019, 1019, 1027, 1027, 1058, 1058], "q = (0, 1/2, 1/2)": [54, 54, 56, 57, 100, 102, 104, 106, 121, 122, 124, 129, 138, 144, 145, 149, 154, 167, 170, 171, 176, 183, 188, 192, 199, 204, 204, 212, 219, 221, 224, 226, 232, 239, 245, 245, 255, 262, 268, 273, 287, 288, 294, 296, 306, 309, 323, 324, 324, 325, 327, 333, 364, 366, 378, 379, 381, 382, 382, 388, 401, 402, 408, 410, 420, 421, 423, 426, 440, 440, 445, 446, 598, 598, 599, 601, 735, 736, 737, 738, 808, 809, 809, 812, 827, 828, 829, 830, 1012, 1014, 1015, 1017, 1038, 1039, 1040, 1041], "q = (1/2, 0, 1/2)": [72, 73, 76, 77, 105, 106, 111, 111, 127, 127, 129, 132, 144, 144, 152, 154, 162, 165, 166, 170, 176, 177, 181, 182, 194, 200, 200, 203, 229, 229, 234, 242, 247, 247, 248, 250, 268, 276, 279, 281, 288, 290, 299, 308, 320, 322, 326, 327, 328, 336, 338, 341, 359, 360, 370, 370, 386, 387, 387, 390, 403, 403, 408, 409, 415, 418, 420, 428, 435, 436, 437, 439, 678, 681, 687, 692, 694, 698, 699, 704, 772, 773, 774, 774, 837, 839, 840, 842, 1009, 1009, 1010, 1010, 1042, 1043, 1043, 1043], "q = (1/2, 1/2, 0)": [78, 81, 81, 83, 114, 117, 121, 122, 127, 130, 137, 140, 141, 145, 148, 149, 156, 158, 167, 170, 179, 180, 186, 187, 189, 191, 197, 202, 234, 234, 240, 243, 244, 251, 252, 259, 270, 272, 281, 281, 292, 296, 298, 306, 311, 318, 323, 325, 334, 337, 340, 342, 344, 350, 358, 360, 396, 398, 399, 403, 405, 406, 409, 411, 419, 419, 425, 426, 429, 433, 434, 434, 688, 690, 694, 698, 710, 712, 718, 719, 785, 786, 789, 789, 821, 824, 825, 827, 1001, 1003, 1004, 1004, 1044, 1044, 1047, 1047], "q = (1/2, 1/2, 1/2)": [100, 101, 106, 108, 109, 110, 111, 115, 123, 127, 128, 130, 136, 139, 142, 150, 164, 168, 173, 175, 178, 180, 188, 193, 194, 206, 207, 213, 223, 223, 228, 236, 237, 242, 243, 248, 249, 254, 258, 263, 272, 279, 285, 286, 297, 297, 304, 310, 368, 368, 370, 372, 375, 376, 376, 379, 381, 387, 388, 392, 398, 402, 405, 409, 418, 421, 422, 426, 427, 428, 433, 437, 691, 694, 701, 702, 704, 707, 714, 716, 805, 806, 813, 814, 819, 821, 826, 828, 1024, 1024, 1024, 1025, 1027, 1028, 1028, 1029]}, "dispersion_cm-1": {"(ζ, 0, 0)": {"ζ = 0": [0, 0, 0, 48, 51, 59, 61, 65, 67, 79, 81, 84, 92, 110, 113, 131, 136, "…", 1022, 1042, 1043, 1047, 1075], "ζ = 1/4*": [28, 32, 54, 62, 63, 71, 78, 86, 88, 90, 93, 104, 115, 122, 136, "…", 1023, 1039, 1042, 1050, 1071], "ζ = 1/2": [45, 53, 56, 57, 70, 78, 96, 97, 103, 103, 135, 139, 145, 147, 155, "…", 1024, 1031, 1032, 1060, 1060]}, "(0, ζ, 0)": {"ζ = 0": [0, 0, 0, 48, 51, 59, 61, 67, 68, 79, 82, 84, 92, 110, 113, 130, 136, "…", 1022, 1042, 1043, 1047, 1075], "ζ = 1/4*": [28, 29, 50, 50, 60, 62, 68, 77, 85, 93, 95, 105, 112, 127, 133, "…", 1023, 1037, 1044, 1047, 1071], "ζ = 1/2": [44, 46, 52, 53, 60, 62, 100, 102, 109, 117, 124, 126, 127, 135, 142, "…", 1018, 1032, 1034, 1058, 1060]}, "(0, 0, ζ)": {"ζ = 0": [0, 0, 0, 48, 51, 59, 61, 65, 67, 79, 81, 84, 92, 110, 113, 129, 136, "…", 1021, 1043, 1043, 1047, 1075], "ζ = 1/4*": [28, 28, 46, 54, 56, 59, 64, 74, 85, 92, 96, 103, 110, 118, 128, "…", 1018, 1038, 1043, 1047, 1070], "ζ = 1/2": [45, 47, 51, 52, 58, 58, 88, 88, 105, 107, 120, 120, 130, 131, 132, "…", 1019, 1019, 1027, 1027, 1058, 1058]}}, "density_of_states": {"bin_width_cm-1": 100, "percent_of_modes": [7, 19, 19, 19, 11, 0, 5, 6, 5, 1, 7]}, "mean_frequency_cm-1": 405, "mean_frequency_by_element_cm-1": {"W": 205, "O": 471}, "debye_temperature_of_the_mean_frequency_K": 776, "widest_gap_cm-1": 115, "branch_groups": [{"branches": 72, "range_cm-1": [0, 460], "kinetic_energy_percent": {"O": 68, "W": 32}}, {"branches": 16, "range_cm-1": [575, 864], "kinetic_energy_percent": {"O": 95}}, {"branches": 8, "range_cm-1": [948, 1075], "kinetic_energy_percent": {"O": 97}}], "zero_point_energy_meV_per_atom": 75.3, "vibrational_free_energy_meV_per_atom": {"50 K": 75, "100 K": 74, "200 K": 65, "298 K": 49, "600 K": -35, "1000 K": -199}, "vibrational_entropy_J_per_K_mol_atoms": {"50 K": 1.3, "100 K": 4.7, "200 K": 12.4, "298 K": 18.9, "600 K": 33.3, "1000 K": 45.2}, "isochoric_heat_capacity_J_per_K_mol_atoms": {"50 K": 2.8, "100 K": 7.6, "200 K": 14.5, "298 K": 18.1, "600 K": 22.5, "1000 K": 24.0}, "isochoric_specific_heat_at_298_K_J_per_g_K": 0.312, "mean_on_site_force_constant_N_per_m": {"W": 747, "O": 282}, "rms_displacement_along_one_axis_at_298_K_Å": null, "rms_displacement_along_one_axis_at_0_K_Å": null, "rms_displacement_by_axis_at_298_K_Å": null}, "measured": ["Measured on WO3 (phase not stated): Debye temperature 380 K (1 to 55 K, calorimetric, heat capacity).", "Measured on WO3 (P21/c): heat capacity 72.8 J/(mol K) (298 K).", "Measured on WO3 (P21/c): heat capacity 73.76 J/(mol K) (298 K).", "Measured on WO3 (α): heat capacity 72.8 J/(mol K), or 18.2 J/(K·mol of atoms) (298 K).", "Measured: standard entropy 76 J/(mol K) (triclinic).", "Measured: standard entropy 19 J/(K·mol of atoms) (triclinic)."], "structure": {"cell": {"a": 7.361, "b": 7.525, "c": 7.734, "alpha": 89.02, "beta": 89.31, "gamma": 89.33}, "sites": [["W", "2i", 0.2429, 0.022, 0.284], ["W", "2i", 0.2488, 0.5244, 0.2167], ["W", "2i", 0.2514, 0.5292, 0.7192], ["W", "2i", 0.257, 0.0267, 0.7815], ["O", "2i", -0.0001, 0.9667, 0.2828], ["O", "2i", 0.0019, 0.4663, 0.7805], ["O", "2i", 0.2178, 0.5351, 0.4947], ["O", "2i", 0.2154, 0.0342, 1.0052], ["O", "2i", 0.2169, 0.2586, 0.276], ["O", "2i", 0.214, 0.7588, 0.7693], ["O", "2i", 0.2855, 0.7589, 0.2246], ["O", "2i", 0.2835, 0.2585, 0.731], ["O", "2i", 0.2823, 0.488, 0.9947], ["O", "2i", 0.2843, 0.9871, 0.5054], ["O", "2i", 0.4979, 0.4655, 0.282], ["O", "2i", 0.4996, 0.0331, 0.2153]], "relaxed_in": "r²SCAN", "starting_structure": "a measured one from the Crystallography Open Database"}, "ground_state": {"method": "r²SCAN", "program": "dft", "energy_above_hull_meV_per_atom": 0, "magnetic_order": "none"}, "notes_on_the_results": {"notes": ["No mode is imaginary at the wavevectors that were calculated. Between them the interpolation dips to 6i cm⁻¹ in a few modes, which is probably its own error.", "The optical frequencies at Γ are without the shift of the longitudinal modes, which takes none above the highest.", "The zone's boundary is listed only where a wave doubles the cell. The softest mode there has 92% of its kinetic energy on W, and moves the atoms mostly along a. W moves furthest.", "The displacements are unsettled and may be far off, and the sums at 50 to 200 K are less sure than the rest, since they rest on the longest waves, which the interpolation makes too soft.", "The dispersion's lines are in the reciprocal axes of the conventional cell, and run from Γ up to the wave that doubles the primitive cell. A point with * is interpolated, which is least sure for the lowest branches, and can make a real mode imaginary. At ζ = 0 the longitudinal modes have their shift for that direction. Here the interpolation may well make the lowest modes too soft. Only the lowest and the highest modes are listed, and … stands for the rest."]}, "run_times": {"this_property": ["r²SCAN single point, 433 runs: from 20 s (32 atoms, 64 k-points) to 1.9 min (64 atoms, 32 k-points) on 16 vCPUs, summing to 5.3 h.", "r²SCAN DFPT permittivity and Born charges with their ground state (32 atoms, 36 k-points, further k-points of its own for the field's response): 7.0 min on 16 vCPUs (Intel Xeon).", "phonopy, phonon spectrum and thermal properties from given force constants (32 atoms): 13 s on 4 vCPUs (AMD EPYC).", "phonopy, phonon density of states from given force constants (32 atoms): 5 s on 4 vCPUs (AMD EPYC).", "phonopy, phonon dispersion from given force constants (32 atoms): 2 s on 4 vCPUs (AMD EPYC).", "Together these used 87 vCPU-hours."]}}